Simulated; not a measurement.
{"material": "Ir(111) on TiSi₂(111) (C54 structure)", "family": "metal films on ceramics with which they would react", "design": {"metal": "Ir(111)", "substrate": "TiSi2(111)"}, "interface": "Ir(111) on TiSi₂(111) (C54 structure)", "metal_structure": "fcc", "model": "A clean film on a clean face, at 0 K. It is strained to a common cell with at least six of its atoms to a layer, and never to a smaller one or a multiple of that, even where the two lattices match, so it usually meets the face at many different sites. The work of adhesion is the work to part them, or twice the metal's surface energy if that is less. The contact angle follows from it by the Young–Dupré equation.", "method": "r²SCAN+rVV10 with PAW at 450 eV, in the DFT code. The learned potential PET-MAD searched for the face's reconstruction and the film's placing, and DFT relaxed the lowest that it found, with the ceramic's lower half held and the film's outer layers rigid. There is no dipole correction. Each material's crystal and surface energy, and an insulator's band edges, were calculated once beforehand, and aren't among this design's timed runs.", "check_against_measurements": {"summary": "This method failed its check. On 45 pairs that would react, changes in the work of adhesion were 1.3 J/m² from those of liquid drops, mostly read at second hand, where 0.45 was allowed and predicting none gives 0.94. Under half of the large changes had the right sign. The drops' works were divided by 0.78, for temperature. A real drop lies on the products of its reaction, while this film lies on the unreacted crystal. The angle was not scored, and the height and any barrier are unchecked.", "properties": {}}, "work_of_adhesion_J_per_m2": 4.29, "work_to_part_J_per_m2": 4.29, "work_to_part_before_sides_relax_J_per_m2": 5.28, "work_to_part_by_PET_MAD_J_per_m2": 3.76, "given_back_as_sides_relax_J_per_m2": {"film": 0.39, "ceramic": 0.6}, "contact_angle_degrees": 62, "metal_surface_energy_J_per_m2": 2.91, "ceramic_surface_energy_mean_of_both_faces_J_per_m2": 1.87, "first_layer_above_highest_ceramic_atom_angstrom": 1.58, "first_layer_to_nearest_ceramic_atom": {"Ir–Si": {"least_angstrom": 2.23, "mean_angstrom": 2.34, "film_atoms": 7, "film_atoms_near_the_least": 7, "near_means_within_angstrom": 0.35}, "Ir–Ti": {"least_angstrom": 2.74, "mean_angstrom": 3.03, "film_atoms": 7, "film_atoms_near_the_least": 5, "near_means_within_angstrom": 0.35}}, "in_the_top_angstrom_of_a_cell_of_the_bare_face": "2 Si and 1 Ti", "area_angstrom2": 44.9, "film_principal_strains": [0.0111, -0.0032], "angle_as_laid_between_film_shortest_in_plane_bond_and_face_shortest_repeat_degrees": 29.6, "k_mesh": [6, 3, 1], "crystals": ["TiSi₂ is indexed in Fddd, with a = 4.771 Å, b = 8.210 Å, c = 8.514 Å, as DFT relaxed it. It started from the Crystallography Open Database's entry 1532210, which PET-MAD relaxed first."], "structure_relaxed_by_PET_MAD": {"cell_angstrom": [[4.748, 0.0, 0.0], [-2.351, 9.46, 0.0], [0.0, 0.0, 29.532]], "elements": ["Si", "Si", "Si", "Si", "Ti", "Ti", "Ti", "Ti", "Si", "Si", "Si", "Si", "Si", "Si", "Si", "Si", "Ti", "Ti", "Ti", "Ti", "Si", "Si", "Si", "Si", "Si", "Si", "Si", "Si", "Ti", "Ti", "Ti", "Ti", "Si", "Si", "Si", "Si", "Ir", "Ir", "Ir", "Ir", "Ir", "Ir", "Ir", "Ir", "Ir", "Ir", "Ir", "Ir", "Ir", "Ir", "Ir", "Ir", "Ir", "Ir", "Ir", "Ir", "Ir", "Ir", "Ir", "Ir", "Ir", "Ir", "Ir", "Ir"], "positions_angstrom": [[1.076, 2.64, 5.5], [2.275, 7.371, 5.5], [2.355, 0.714, 6.138], [-1.194, 5.444, 6.138], [3.512, 2.984, 6.47], [-0.037, 7.714, 6.47], [4.685, 0.208, 7.251], [1.135, 4.938, 7.251], [1.142, 2.415, 7.841], [2.341, 7.145, 7.841], [3.533, 4.353, 8.609], [-0.017, 9.083, 8.609], [3.456, 1.83, 8.888], [-0.093, 6.56, 8.888], [1.099, 3.791, 9.843], [2.298, 8.522, 9.843], [1.129, 1.25, 10.164], [2.328, 5.981, 10.164], [3.478, 3.168, 11.091], [-0.037, 7.9, 11.075], [3.534, 0.649, 11.414], [-0.01, 5.348, 11.402], [1.12, 2.582, 12.359], [2.398, 7.276, 12.329], [1.079, 0.094, 12.617], [2.28, 4.794, 12.638], [3.337, 2.011, 13.536], [-0.059, 6.74, 13.395], [-0.065, 4.212, 13.936], [1.2, 8.887, 13.823], [0.812, 1.489, 14.854], [2.408, 6.143, 14.819], [2.331, 3.586, 15.158], [-1.23, 8.453, 15.214], [3.062, 0.699, 15.769], [0.086, 6.173, 15.635], [6.132, 3.144, 17.3], [3.855, 1.93, 17.468], [1.416, 5.836, 17.463], [3.715, 4.512, 16.99], [1.393, 8.539, 17.387], [3.682, 7.222, 17.341], [3.719, 9.908, 17.369], [2.951, 3.18, 19.625], [5.349, 1.806, 19.67], [2.985, 5.854, 19.654], [5.335, 4.502, 19.618], [2.974, 8.568, 19.65], [5.33, 7.203, 19.638], [0.607, 9.919, 19.638], [4.534, 3.16, 21.818], [2.157, 1.808, 21.818], [4.541, 5.863, 21.818], [2.164, 4.511, 21.818], [4.547, 8.566, 21.818], [2.17, 7.214, 21.818], [2.177, 9.917, 21.818], [6.117, 3.16, 24.032], [3.74, 1.808, 24.032], [1.376, 5.863, 24.032], [3.746, 4.511, 24.032], [1.382, 8.566, 24.032], [3.753, 7.214, 24.032], [3.759, 9.917, 24.032]]}, "structure_relaxed_by_DFT": {"cell_angstrom": [[4.748, 0.0, 0.0], [-2.351, 9.46, 0.0], [0.0, 0.0, 29.532]], "elements": ["Si", "Si", "Si", "Si", "Ti", "Ti", "Ti", "Ti", "Si", "Si", "Si", "Si", "Si", "Si", "Si", "Si", "Ti", "Ti", "Ti", "Ti", "Si", "Si", "Si", "Si", "Si", "Si", "Si", "Si", "Ti", "Ti", "Ti", "Ti", "Si", "Si", "Si", "Si", "Ir", "Ir", "Ir", "Ir", "Ir", "Ir", "Ir", "Ir", "Ir", "Ir", "Ir", "Ir", "Ir", "Ir", "Ir", "Ir", "Ir", "Ir", "Ir", "Ir", "Ir", "Ir", "Ir", "Ir", "Ir", "Ir", "Ir", "Ir"], "positions_angstrom": [[1.076, 2.64, 5.5], [2.275, 7.371, 5.5], [2.355, 0.714, 6.138], [-1.194, 5.444, 6.138], [3.512, 2.984, 6.47], [-0.037, 7.714, 6.47], [4.685, 0.208, 7.251], [1.135, 4.938, 7.251], [1.142, 2.415, 7.841], [2.341, 7.145, 7.841], [3.533, 4.353, 8.609], [-0.017, 9.083, 8.609], [3.456, 1.83, 8.888], [-0.093, 6.56, 8.888], [1.099, 3.791, 9.843], [2.298, 8.522, 9.843], [1.129, 1.25, 10.164], [2.328, 5.981, 10.164], [3.462, 3.171, 11.091], [-0.056, 7.908, 11.074], [3.519, 0.657, 11.425], [-0.03, 5.354, 11.409], [1.094, 2.585, 12.342], [2.376, 7.267, 12.315], [1.054, 0.097, 12.624], [2.265, 4.79, 12.665], [3.329, 2.004, 13.565], [-0.066, 6.738, 13.418], [-0.093, 4.187, 13.91], [1.177, 8.864, 13.798], [0.812, 1.502, 14.877], [2.397, 6.157, 14.853], [2.336, 3.596, 15.184], [-1.226, 8.458, 15.22], [3.098, 0.657, 15.741], [0.08, 6.063, 15.628], [6.117, 3.11, 17.317], [3.836, 1.887, 17.453], [1.403, 5.832, 17.459], [3.699, 4.478, 17.024], [1.39, 8.506, 17.364], [3.709, 7.198, 17.304], [3.732, 9.895, 17.341], [2.951, 3.159, 19.595], [5.356, 1.783, 19.618], [2.985, 5.839, 19.615], [5.341, 4.48, 19.596], [2.971, 8.548, 19.601], [5.342, 7.191, 19.612], [0.613, 9.9, 19.609], [4.539, 3.141, 21.78], [2.162, 1.789, 21.78], [4.545, 5.844, 21.78], [2.168, 4.492, 21.78], [4.552, 8.547, 21.78], [2.175, 7.195, 21.78], [2.181, 9.898, 21.78], [6.121, 3.141, 23.994], [3.744, 1.789, 23.994], [1.38, 5.844, 23.994], [3.751, 4.492, 23.994], [1.387, 8.547, 23.994], [3.757, 7.195, 23.994], [3.764, 9.898, 23.994]]}, "notes_on_the_results": {"warnings": ["The ceramic itself would cleave for less than the work of adhesion, at 3.74 J/m².", "By PET-MAD's energies of known phases, these two would react, by 0.55 eV an atom. This is their contact before any new phase has grown."]}, "run_times": ["search of a film's placings with PET-MAD (64 atoms): 60 s on 16 vCPUs (AMD EPYC).", "r²SCAN+rVV10 relaxation of a slab, 5 runs (28 to 64 atoms): 49 to 208 s each on 16 vCPUs (AMD EPYC, Intel Xeon)."]}